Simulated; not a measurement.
{"material": "HfO2 with Al on 6.25% of the cation sites and compensating vacancies on 1.56% of the O sites, with the dopants in quasi-random arrangement 2, stress-free", "series": ["HfO2 with 2 Al on cation sites and 1 anion vacancy, in a cell of 32 formula units, stress-free: the dopants' arrangement changes", "HfO2 with 2 X on cation sites and 1 anion vacancy, in a cell of 32 formula units, with the dopants in quasi-random arrangement 2, stress-free: the element X changes", "HfO2 with 2n Al on cation sites and n anion vacancies, in a cell of 32 formula units, with the dopants in quasi-random arrangement 2, stress-free: the number n changes"], "method": "Plane-wave PAW DFT in our DFT code, with static nuclei, in a neutral periodic cell of 32 formula units, Hf30Al2O63. Structures were searched with the learned potential PET-MAD, which also proposed the steps, and relaxed on r²SCAN+rVV10's forces at the k-point (¼, ¼, ¼). Values in r²SCAN, PBEsol and LDA are each relaxed again in that functional, on its own lattice, and HSE06's are single points on the r²SCAN+rVV10 structures. Energies, gaps and charges are taken on four k-points that include Γ, after a search for lower electronic states, which also tries spin in the main method, and in the others if the gap is narrow. A gap is between the last filled and the first empty level there, a defect's included. The smooth cutoff is centred at 570 eV, or 510 eV in HSE06. The cell's edges are free and its angles held, but for the monoclinic phase's own. The polar phase's long axis is a, its polar and spacer layers alternate along b, and its polar axis is c. Space groups are those of the pure oxides. Each phase was tested for a plateau by relaxing its atoms further, towards 0.001 eV/Å, and then its cell if they moved, and any fall of over 0.5 meV per formula unit was kept. The cations are in one fixed quasi-random arrangement. Coordinations are Hoppe's effective ones, with their weighted bond lengths. PET-MAD tried each compensating vacancy or guest anion on each site in turn, separately in each stress-free phase. The search for the tetragonal phase leans against forms in which Hf and Zr lose their eighth bond, and of two searches for a sevenfold phase, one that keeps it whole is preferred to one that half collapses. Two cells' levels are lined up by the mean electrostatic potential at their O atoms. There is no vibrational, surface or interface energy.", "known_errors": ["The checks against measurements give mean differences, for r²SCAN+rVV10 unless another method is named. Our marks were set beforehand. A value's is in brackets, and changes between compositions or stresses have to be within 50% of their size, with 80% going the right way.", "The polar phase's lattice constants, against measured ones of HfO2 with Ce, Y or Zr and of ZrO2: 0.6% off on 16 values (mark 1%). This met our marks.", "The HSE06 gap, against a film of Hf0.5Zr0.5O2: 6% too high on 1 value (mark 10%). This met our marks.", "The tetragonal phase's energy over the monoclinic's at 0 K, against the heats of that change in hot HfO2 and ZrO2: 28% too high on 2 values (mark 30%); the change is 98% off. This missed our marks.", "Whether the dopants with which one lab found a high remanent polarisation (Y, La, Sr, Ba, Nd, Sm and Er) favour polar over monoclinic HfO2, at 6.25%, more than those with a low one (Al, Ga, In, Mg, Co and Ni): 42 of 42 pairs go the right way. This met our marks. The order within either group wasn't tested.", "Which way HfO2's phases move with more Y, Sr, Ba, Mg or Ce, against experiment: 5 of 6 go the right way. This met our marks. The wrong one is Mg's.", "Other dopants weren't checked, nor the effects of vacancies or strain.", "VASP's r²SCAN+rVV10 differs by 6% on 23 energies (of 36 meV per formula unit on average).", "In undoped crystals, on 33 energies (of 47 meV per formula unit on average), the differences from the RPA are 6% for r²SCAN+rVV10, 33% for r²SCAN, 13% for PBEsol, 35% for LDA and 50% for HSE06.", "A doped cell's stress-free phases are searched twice, the second time harder. So a lower form may remain.", "Another quasi-random arrangement of the dopants changed 84 energies between phases by 24% on average, and 28 meV per formula unit at most."], "doubts": ["Some of these results are doubtful; see the notes after them."], "energy_over_the_polar_phase_meV_per_formula_unit": {"monoclinic (P2₁/c)": {"r²SCAN+rVV10": -42.0, "r²SCAN": -56.4, "PBEsol": -57.1, "LDA": -48.0, "HSE06": -63.6, "methods_agree_on_the_sign": "yes"}, "antipolar orthorhombic (Pbca)": {"r²SCAN+rVV10": -26.8, "r²SCAN": -17.9, "PBEsol": -23.5, "LDA": -29.2, "HSE06": -11.9, "methods_agree_on_the_sign": "yes"}, "tetragonal (P4₂/nmc)": {"r²SCAN+rVV10": 19.2, "r²SCAN": 16.5, "PBEsol": 15.5, "LDA": 14.2, "HSE06": 11.4, "methods_agree_on_the_sign": "yes"}, "non-polar orthorhombic (Pbcn)": {"r²SCAN+rVV10": 35.9, "r²SCAN": -2.2, "PBEsol": 35.1, "HSE06": -23.7, "methods_agree_on_the_sign": "no among these, but there is no value in LDA"}}, "lowest_of_these": {"r²SCAN+rVV10": "monoclinic", "r²SCAN": "monoclinic", "PBEsol": "monoclinic", "LDA": "monoclinic", "HSE06": "monoclinic"}, "changes": {"from": "HfO2 with Al on 6.25% of the cation sites and compensating vacancies on 1.56% of the O sites, stress-free", "the polar phase's own energy, in meV per formula unit": {"r²SCAN+rVV10": -4.8, "r²SCAN": -6.4, "PBEsol": -3.4, "LDA": -1.8, "HSE06": -7.0, "methods_agree_on_the_sign": "too close to tell"}, "the monoclinic (P2₁/c) phase's energy over the polar phase's, in meV per formula unit": {"r²SCAN+rVV10": 0.1, "r²SCAN": 2.6, "PBEsol": 0.4, "LDA": -2.0, "HSE06": 4.4, "methods_agree_on_the_sign": "too close to tell"}, "the antipolar orthorhombic (Pbca) phase's energy over the polar phase's, in meV per formula unit": {"r²SCAN+rVV10": -23.3, "r²SCAN": -20.7, "PBEsol": -22.6, "LDA": -26.0, "HSE06": -19.7, "methods_agree_on_the_sign": "yes"}, "the tetragonal (P4₂/nmc) phase's energy over the polar phase's, in meV per formula unit": {"r²SCAN+rVV10": -0.4, "r²SCAN": -2.4, "PBEsol": -4.6, "LDA": -3.2, "HSE06": -4.3, "methods_agree_on_the_sign": "too close to tell", "note": "In the other case the tetragonal cell has lost many of its eighth bonds."}, "the non-polar orthorhombic (Pbcn) phase's energy over the polar phase's, in meV per formula unit": {"r²SCAN+rVV10": -17.9, "r²SCAN": -16.6, "PBEsol": -16.6, "HSE06": -17.9, "methods_agree_on_the_sign": "yes among these, but there is no value in LDA", "note": "The other case's record lists a doubt on this."}, "the polar phase's gap, in eV": {"r²SCAN+rVV10": 0.24, "r²SCAN": 0.31, "PBEsol": 0.22, "LDA": 0.19, "HSE06": 0.28, "methods_agree_on_the_sign": "yes"}, "the polar phase's last filled and first empty levels, in eV": {"HSE06": [-0.02, 0.27]}}, "phases": {"polar orthorhombic (Pca2₁)": {"search": "PET-MAD relaxed 91 starts, of which 91 kept this phase, and r²SCAN+rVV10 refined 9.", "r²SCAN+rVV10": {"a_b_c_A": [5.239, 5.002, 5.032], "volume_per_cation_site_A3": 32.96, "by_element": {"Al": {"coordination": 4.8, "bond_A": 1.881, "bader_charge_e": 2.58}, "Hf": {"coordination": 6.6, "bond_A": 2.124, "bader_charge_e": 2.73}, "O": {"coordination": 3.3, "bond_A": 2.106, "bader_charge_e": -1.38}}, "mean_anion_shifts_from_fluorite_A": {"tetragonal_along_a": 0.365, "polar_along_c": 0.252, "antipolar_along_c": 0.283}, "rms_shift_from_the_pure_phase_A": 0.13}, "r²SCAN": {"a_b_c_A": [5.263, 5.014, 5.049]}, "PBEsol": {"a_b_c_A": [5.236, 5.003, 5.031]}, "LDA": {"a_b_c_A": [5.183, 4.962, 4.985]}, "gap_eV": {"r²SCAN+rVV10": 4.5, "r²SCAN": 4.61, "PBEsol": 4.0, "LDA": 3.95, "HSE06": 5.68}, "lowest_sites_found": [{"what": "anion vacancy", "bonded_sites": ["Al", "Al", "Hf", "Hf"], "nearest_dopant_A": 2.1}]}, "monoclinic (P2₁/c)": {"search": "PET-MAD relaxed 91 starts, of which 91 kept this phase, and r²SCAN+rVV10 refined 11.", "r²SCAN+rVV10": {"a_b_c_A": [5.246, 5.065, 5.17], "angles_deg": [90.0, 90.0, 98.8], "volume_per_cation_site_A3": 33.94, "by_element": {"Al": {"coordination": 4.5, "bond_A": 1.868, "bader_charge_e": 2.59}, "Hf": {"coordination": 6.6, "bond_A": 2.121, "bader_charge_e": 2.72}, "O": {"coordination": 3.3, "bond_A": 2.105, "bader_charge_e": -1.38}}}, "r²SCAN": {"a_b_c_A": [5.28, 5.088, 5.168], "angles_deg": [90.0, 90.0, 98.9]}, "PBEsol": {"a_b_c_A": [5.252, 5.07, 5.167], "angles_deg": [90.0, 90.0, 99.1]}, "LDA": {"a_b_c_A": [5.195, 5.021, 5.132], "angles_deg": [90.0, 90.0, 99.1]}, "gap_eV": {"r²SCAN+rVV10": 4.58, "r²SCAN": 4.59, "PBEsol": 3.99, "LDA": 3.96, "HSE06": 5.72}, "last_filled_and_first_empty_levels'_shifts_from_the_polar_phase_eV": {"HSE06": [0.04, 0.08]}, "lowest_sites_found": [{"what": "anion vacancy", "bonded_sites": ["Al", "Hf", "Hf"], "nearest_dopant_A": 2.1}]}, "antipolar orthorhombic (Pbca)": {"search": "PET-MAD relaxed 91 starts, of which 91 kept this phase, and r²SCAN+rVV10 refined 4.", "r²SCAN+rVV10": {"a_b_c_A": [5.195, 4.97, 5.016], "volume_per_cation_site_A3": 32.38, "by_element": {"Al": {"coordination": 5.8, "bond_A": 1.962, "bader_charge_e": 2.6}, "Hf": {"coordination": 6.7, "bond_A": 2.127, "bader_charge_e": 2.73}, "O": {"coordination": 3.4, "bond_A": 2.113, "bader_charge_e": -1.38}}}, "r²SCAN": {"a_b_c_A": [5.205, 4.985, 5.031]}, "PBEsol": {"a_b_c_A": [5.195, 4.971, 5.016]}, "LDA": {"a_b_c_A": [5.153, 4.928, 4.971]}, "gap_eV": {"r²SCAN+rVV10": 4.43, "r²SCAN": 4.47, "PBEsol": 3.95, "LDA": 3.92, "HSE06": 5.58}, "last_filled_and_first_empty_levels'_shifts_from_the_polar_phase_eV": {"HSE06": [-0.01, -0.12]}, "lowest_sites_found": [{"what": "anion vacancy", "bonded_sites": ["Al", "Al", "Hf", "Hf"], "nearest_dopant_A": 2.2}]}, "tetragonal (P4₂/nmc)": {"search": "PET-MAD relaxed 107 starts, of which 107 kept this phase, and r²SCAN+rVV10 refined 4.", "r²SCAN+rVV10": {"a_b_c_A": [5.189, 5.043, 5.064], "volume_per_cation_site_A3": 33.12, "by_element": {"Al": {"coordination": 4.5, "bond_A": 1.825, "bader_charge_e": 2.58}, "Hf": {"coordination": 6.5, "bond_A": 2.125, "bader_charge_e": 2.73}, "O": {"coordination": 3.2, "bond_A": 2.101, "bader_charge_e": -1.38}}, "rms_shift_from_the_pure_phase_A": 0.34, "share_of_Hf_and_Zr_with_eight_bonds_of_those_that_vacancies_allow": 0.5}, "r²SCAN": {"a_b_c_A": [5.219, 5.055, 5.077]}, "PBEsol": {"a_b_c_A": [5.182, 5.043, 5.064]}, "LDA": {"a_b_c_A": [5.12, 5.003, 5.022]}, "gap_eV": {"r²SCAN+rVV10": 5.04, "r²SCAN": 5.13, "PBEsol": 4.46, "LDA": 4.34, "HSE06": 6.22}, "last_filled_and_first_empty_levels'_shifts_from_the_polar_phase_eV": {"HSE06": [-0.13, 0.41]}, "lowest_sites_found": [{"what": "anion vacancy", "bonded_sites": ["Al", "Al", "Hf", "Hf"], "nearest_dopant_A": 2.1}]}, "non-polar orthorhombic (Pbcn)": {"search": "PET-MAD relaxed 91 starts, of which 91 kept this phase, and r²SCAN+rVV10 refined 2.", "r²SCAN+rVV10": {"a_b_c_A": [5.665, 4.886, 5.179], "volume_per_cation_site_A3": 35.84, "by_element": {"Al": {"coordination": 4.8, "bond_A": 1.873, "bader_charge_e": 2.59}, "Hf": {"coordination": 5.8, "bond_A": 2.079, "bader_charge_e": 2.74}, "O": {"coordination": 2.9, "bond_A": 2.063, "bader_charge_e": -1.39}}}, "r²SCAN": {"a_b_c_A": [5.697, 4.887, 5.199]}, "PBEsol": {"a_b_c_A": [5.666, 4.891, 5.176]}, "gap_eV": {"r²SCAN+rVV10": 4.78, "r²SCAN": 4.84, "PBEsol": 4.34, "HSE06": 6.02}, "last_filled_and_first_empty_levels'_shifts_from_the_polar_phase_eV": {"HSE06": [-0.3, 0.04]}, "lowest_sites_found": [{"what": "anion vacancy", "bonded_sites": ["Al", "Al", "Hf"], "nearest_dopant_A": 2.0}]}}, "r²SCAN+rVV10_structure_of_the_polar_phase": {"cell_A": [[10.477, 0.0, 0.0], [0.0, 10.003, 0.0], [0.0, 0.0, 10.064]], "fractional_positions": {"Al": "0.0585 0.9825 0.9949; 0.9795 0.2687 0.2802", "Hf": "0.0159 0.0168 0.4860; 0.9786 0.2371 0.7513; 0.0163 0.5021 0.0045; 0.0157 0.5123 0.5051; 0.9860 0.7421 0.2480; 0.9870 0.7513 0.7559; 0.2321 0.0099 0.2426; 0.2287 0.0108 0.7416; 0.2635 0.2363 0.9994; 0.2635 0.2424 0.4937; 0.2319 0.5013 0.2523; 0.2304 0.5063 0.7494; 0.2663 0.7347 0.0005; 0.2636 0.7434 0.4984; 0.5168 0.0049 0.9985; 0.5092 0.0082 0.5035; 0.4861 0.2401 0.2495; 0.4806 0.2437 0.7491; 0.5161 0.5103 0.9952; 0.5141 0.5102 0.4992; 0.4821 0.7368 0.2487; 0.4819 0.7423 0.7485; 0.7270 0.9962 0.2631; 0.7324 0.0116 0.7514; 0.7603 0.2516 0.9975; 0.7637 0.2417 0.4971; 0.7377 0.5042 0.2473; 0.7354 0.5130 0.7472; 0.7703 0.7471 0.9983; 0.7687 0.7399 0.5020", "O": "0.1358 0.1194 0.1013; 0.1114 0.1581 0.3568; 0.1293 0.1483 0.6144; 0.1022 0.1237 0.8658; 0.0667 0.3979 0.1884; 0.1832 0.4155 0.4358; 0.0626 0.4096 0.6834; 0.1805 0.4028 0.9291; 0.1361 0.6358 0.1278; 0.1145 0.6482 0.3772; 0.1341 0.6458 0.6278; 0.1141 0.6393 0.8788; 0.0683 0.9016 0.1638; 0.1794 0.9143 0.4212; 0.0664 0.9097 0.6636; 0.1887 0.8970 0.9156; 0.3911 0.1058 0.1237; 0.3637 0.1045 0.3723; 0.3788 0.1078 0.6225; 0.3599 0.1040 0.8726; 0.3165 0.3342 0.1802; 0.4325 0.3416 0.4244; 0.3141 0.3401 0.6763; 0.4320 0.3412 0.9283; 0.3859 0.5988 0.1253; 0.3645 0.6053 0.3744; 0.3816 0.6062 0.6233; 0.3650 0.6031 0.8735; 0.3162 0.8381 0.1775; 0.4322 0.8387 0.4286; 0.3168 0.8424 0.6746; 0.4346 0.8354 0.9315; 0.6530 0.1314 0.1257; 0.6127 0.1414 0.3773; 0.6307 0.1475 0.6253; 0.6069 0.1464 0.8774; 0.5769 0.3999 0.1692; 0.6810 0.4078 0.4251; 0.5646 0.4131 0.6788; 0.6827 0.4135 0.9237; 0.6376 0.6421 0.1223; 0.6178 0.6423 0.3714; 0.6326 0.6465 0.6218; 0.6160 0.6460 0.8716; 0.5648 0.9056 0.1814; 0.6793 0.9095 0.4384; 0.5623 0.9136 0.6835; 0.6820 0.9091 0.9272; 0.8712 0.1163 0.3461; 0.8800 0.1035 0.6159; 0.8499 0.1185 0.8773; 0.8312 0.3264 0.1808; 0.9323 0.3430 0.4360; 0.8124 0.3415 0.6754; 0.9296 0.3438 0.9256; 0.8855 0.6046 0.1270; 0.8662 0.6043 0.3764; 0.8846 0.6108 0.6274; 0.8663 0.6118 0.8768; 0.8191 0.8454 0.1755; 0.9266 0.8480 0.4207; 0.8153 0.8412 0.6820; 0.9406 0.8580 0.9295"}}, "notes_on_the_results": {"doubts": ["The cell that is listed as tetragonal is so only on average. It has distorted with the cell's own period, and only 50% of the Hf and Zr that could have eight bonds keep them. An undistorted tetragonal phase would lie higher.", "In LDA, the Pbcn phase relaxed to a structure nearer to the tetragonal phase. It ended 0.34 Å rms from the pure tetragonal phase, with 3 atoms over 0.7 Å from its sites, and 16% of the way to the polar phase."]}, "run_times": ["one phase's search with PET-MAD, and its r²SCAN+rVV10 relaxations in our DFT code, 5 runs (95 atoms): 498 to 878 s each on 4 vCPUs (AMD EPYC).", "one phase's search with PET-MAD, and its r²SCAN+rVV10 relaxations in our DFT code, 5 runs (95 atoms): 550 to 1,078 s each on 8 vCPUs (AMD EPYC, Intel Xeon).", "tighter r²SCAN+rVV10 relaxations of the phases in our DFT code, 5 runs (95 atoms): 58 to 204 s each on 8 vCPUs (Intel Xeon).", "r²SCAN+rVV10 single points in our DFT code, with a search for lower electronic states and Bader charges (95 atoms): 2,003 s on 8 vCPUs (Intel Xeon).", "the phases, bands and saddle relaxed again in r²SCAN, in our DFT code, with steps from PET-MAD (95 atoms): 2,326 s on 8 vCPUs (Intel Xeon).", "tighter r²SCAN relaxations of the phases in our DFT code (95 atoms): 303 s on 8 vCPUs (Intel Xeon).", "r²SCAN single points in our DFT code, with a search for lower electronic states (95 atoms): 1,136 s on 8 vCPUs (Intel Xeon).", "the phases, bands and saddle relaxed again in PBEsol, in our DFT code, with steps from PET-MAD (95 atoms): 1,115 s on 8 vCPUs (Intel Xeon).", "tighter PBEsol relaxations of the phases in our DFT code (95 atoms): 666 s on 8 vCPUs (Intel Xeon).", "PBEsol single points in our DFT code, with a search for lower electronic states (95 atoms): 234 s on 8 vCPUs (Intel Xeon).", "the phases, bands and saddle relaxed again in LDA, in our DFT code, with steps from PET-MAD (95 atoms): 2,005 s on 8 vCPUs (Intel Xeon).", "tighter LDA relaxations of the phases in our DFT code (95 atoms): 188 s on 8 vCPUs (Intel Xeon).", "LDA single points in our DFT code, with a search for lower electronic states (95 atoms): 318 s on 8 vCPUs (Intel Xeon).", "HSE06 single points in our DFT code, with a search for lower electronic states (95 atoms): 2,969 s on 16 vCPUs (AMD EPYC).", "HSE06 single points in our DFT code, with a search for lower electronic states (95 atoms): 82 s on one H100."]}